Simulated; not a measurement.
{"formula": "Ni2MnS6", "space_group": "C2/m", "property": "one free layer's structure and bands, and the energy to peel it off the crystal", "method": {"name": "r²SCAN+rVV10, with HSE06 for the gap that is marked so", "program": "our DFT code", "known_error": "Layers with moments or a Hubbard U are all but untested against measurement, and in our tests of r²SCAN+rVV10 on others its exfoliation energies lay within the wide scatter of measurements for three crystals and 35% under the one measurement for a fourth, the gaps of 11 monolayers were on average a fifth narrower than tunnelling spectra give on a substrate (which itself narrows them), and the ionisation energies of three dichalcogenides were within 0.15 eV of the usual values on a substrate, so that with the narrow gaps their affinities came out 0.4 to 0.6 eV too large, while wide-gap BN's ionisation energy was 1.5 eV too small. Those tests were all without HSE06."}, "notes": ["The gap is called direct or indirect in the zone of the layer's magnetic cell.", "Here k is in the reciprocal vectors of the layer's cell.", "The layer's values leave out spin–orbit coupling.", "The free layer keeps the order of spins that it has within the crystal, and no other was tried.", "The crystal's spins or orbitals distort it. The bulk structure given here averages that out, but the layer keeps it, and its strain and contacts are counted from the distorted crystal.", "The shortest contact between the crystal's layers is S–S.", "The layer was relaxed with about 14 Å of vacuum between its images, keeping its symmetry, and wasn't tested for distortions or unstable vibrations. Its cell is converged to about 0.3% by its stress, with any steps made between relaxations in fixed cells.", "The space group and the ground state are the bulk crystal's, as are the sizes of the errors in the later notes, though their warnings about the method hold for the layer too.", "The remaining notes are on the crystal's structure and ground state.", "r²SCAN+rVV10 can choose the wrong magnetic order, or give one to a crystal that really has none."], "caution": "Some of these results are doubtful; see the notes after them.", "structure": {"free_layer": {"layer_group_in_its_standard_setting": "p-1", "cell": {"a": 8.73, "b": 13.228, "gamma": 100.92}, "columns": ["element", "x", "y", "height_Å", "moment_within_its_sphere_μB"], "atoms": [["Ni", 0.3334, 0.0416, -0.004, 0.0], ["Ni", 0.3334, 0.5416, -0.004, 0.0], ["Ni", 0.6661, 0.2082, -0.001, -0.02], ["Ni", 0.6661, 0.7082, -0.001, 0.02], ["Ni", 0.3339, 0.2918, 0.001, -0.02], ["Ni", 0.3339, 0.7918, 0.001, 0.02], ["Ni", 0.6666, 0.4583, 0.004, 0.0], ["Ni", 0.6666, 0.9584, 0.004, 0.0], ["Mn", 0.0, 0.3762, 0.0, -2.9], ["Mn", 0.0, 0.8762, 0.0, 2.9], ["Mn", 0.0001, 0.1238, 0.0, -2.9], ["Mn", 0.0001, 0.6238, 0.0, 2.9], ["S", 0.1154, 0.0143, -1.318, 0.0], ["S", 0.1154, 0.5143, -1.318, 0.0], ["S", 0.115, 0.2644, -1.286, 0.09], ["S", 0.115, 0.7644, -1.286, -0.09], ["S", 0.7715, 0.0964, -1.245, 0.05], ["S", 0.7715, 0.5964, -1.245, -0.05], ["S", 0.7714, 0.3464, -1.244, 0.04], ["S", 0.7714, 0.8464, -1.244, -0.04], ["S", 0.4446, 0.1806, -1.176, -0.01], ["S", 0.4446, 0.6806, -1.176, 0.01], ["S", 0.4452, 0.4306, -1.173, 0.01], ["S", 0.4452, 0.9306, -1.173, -0.01], ["S", 0.5548, 0.0694, 1.173, 0.01], ["S", 0.5548, 0.5694, 1.173, -0.01], ["S", 0.5554, 0.3194, 1.176, -0.01], ["S", 0.5554, 0.8194, 1.176, 0.01], ["S", 0.2286, 0.1536, 1.244, 0.04], ["S", 0.2286, 0.6536, 1.244, -0.04], ["S", 0.2285, 0.4036, 1.245, 0.05], ["S", 0.2285, 0.9036, 1.245, -0.05], ["S", 0.885, 0.2356, 1.286, 0.09], ["S", 0.885, 0.7356, 1.286, -0.09], ["S", 0.8845, 0.4857, 1.318, 0.0], ["S", 0.8845, 0.9857, 1.318, 0.0]], "relaxed_in": "r²SCAN+rVV10"}, "bulk_crystal": {"cell": {"a": 11.296, "b": 3.313, "c": 9.464, "beta": 116.48}, "sites": [["Ni", "4i", 0.333, 0, 0.6661], ["Mn", "2a", 0, 0, 0], ["S", "4i", 0.015, 0, 0.2531], ["S", "4i", 0.3164, 0, 0.4218], ["S", "4i", 0.3387, 0, 0.9098]], "relaxed_in": "r²SCAN+rVV10", "starting_structure": "a calculated one from the Alexandria database"}}, "values": {"exfoliation_energy_meV_per_Å2": 20.0, "exfoliation_energy_meV_per_atom": 63, "layer_band_gap_eV": 0.41, "layer_gap_is_direct": null, "layer_least_direct_gap_eV": 0.42, "layer_least_direct_gap_at": "Γ", "layer_band_gap_hse06_eV": 0.88, "layer_ionisation_energy_eV": 5.93, "layer_electron_affinity_eV": 5.52, "layer_magnetic_order": "antiferromagnetic", "layer_thickness_between_outermost_nuclei_Å": 2.64, "layer_strain_when_freed_percent": -0.2, "layer_spacing_in_the_crystal_Å": 5.57, "shortest_contact_between_layers_Å": 3.55}, "ground_state": {"method": "r²SCAN+rVV10", "program": "our DFT code", "energy_above_hull_meV_per_atom": 96, "magnetic_order": "antiferromagnetic"}, "repeats": [{"of": "the peeling of one layer", "report": ["Where the record gives no value, any figure that this repeat has for it isn't a value either.", "VASP repeated the free layer in r²SCAN+rVV10, with its atoms where our DFT code left them, and our DFT code's figures are in brackets: its gap is 0.42 eV (0.41), its highest filled level lies 5.94 eV below the vacuum's (5.93), its lowest empty one 5.52 eV (5.52) and the exfoliation energy is 20.5 meV/Å² (20.0). The band edges were looked for on a mesh, at the special points and where our DFT code has them, in the cell that it finds for the bands, with no further search."]}], "notes_on_the_results": {"notes": ["The layer's gap comes out indirect, with its valence top at Γ and its conduction bottom at a point near k = (0.08, 0), but by under 0.1 eV, too little for the method to settle.", "In HSE06, by our DFT code, at the same positions and without spin–orbit coupling, the layer's gap is 0.88 eV. The crystal's gap in HSE06 is 0.48 eV.", "The cell given is the layer's magnetic one, with 2 times the area of its chemical cell.", "The remaining notes are on the crystal's structure and ground state.", "In its magnetic order, a distortion shifts atoms by up to 0.01 Å, which is averaged out in the structure that is given.", "Calculated moments can open a gap as narrow as this crystal's in one that is really a metal, as r²SCAN's do in TaSe₂, though a real gap may also be wider."]}, "run_times": {"this_property": ["Our DFT code, r²SCAN+rVV10 single point, 10 runs (36 atoms, spin-polarised): from 27 s (12 k-points, cell with vacuum) to 6.8 min (420 k-points) on 16 vCPUs, summing to 47 min.", "Our DFT code, r²SCAN+rVV10 relaxation in a fixed cell, 5 runs (36 atoms, 35 k-points, spin-polarised, cell with vacuum): from 66 s to 1.7 min (both of those: 4 steps) on 16 vCPUs (AMD EPYC), summing to 6.5 min.", "Our DFT code, r²SCAN+rVV10 single point with band energies, 3 runs (36 atoms, 12 k-points, spin-polarised, cell with vacuum): from 1.8 min (bands at 34 k-points) to 2.9 min (bands at 82 k-points) on 16 vCPUs (AMD EPYC), summing to 6.7 min.", "Our DFT code, HSE06 single point with band energies, 6 runs (36 atoms, spin-polarised): from 1.8 min (4 k-points, bands at 2 k-points, cell with vacuum) to 2.3 min (12 k-points, bands at 15 k-points) on 32 vCPUs (AMD EPYC), summing to 12 min.", "Our DFT code, PBEsol+U single point, 12 runs (36 atoms, spin-polarised): from 16 s (6 k-points) to 27 s (2 k-points, cell with vacuum) on 4 vCPUs (AMD EPYC), summing to 4.5 min.", "Our DFT code, PBEsol+U search for the lowest filling of the orbitals, 2 runs (36 atoms, spin-polarised, light settings): 37 s (2 k-points, cell with vacuum) and 1.9 min (6 k-points) on 4 vCPUs (AMD EPYC).", "Together these used 23 vCPU-hours."]}}